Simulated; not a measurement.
{"material": "amorphous Ti₀.₉Al₀.₁O₁.₆₇N₀.₁₉ on GaN", "family": "amorphous insulators on GaN and silicon carbide", "design": {"channel": "GaN", "host": "Ti", "guest": "Al", "share": 0.1, "nitrogen": 0.1}, "what": "one periodic stack of amorphous Ti₀.₉Al₀.₁O₁.₆₇N₀.₁₉ and GaN(0001), with two interfaces", "formula": "Al4Ga120Ti36H18N128O75", "method": "Quenched from the melt with the learned potential PET-MAD, and partly relaxed in r²SCAN with the channel's inner planes held. The barriers use this stack's line-up, HSE06 edges for the channel, and dielectric-dependent PBE0 edges for the vibrating glass. The channel is two mirrored halves, whose backs are capped with hydrogen and face each other across a gap.", "check_against_measurements": {"summary": "Barriers for holes were compared with 18 photoemission values from three groups, mostly of simple oxides on GaN. A change of insulator within one group's values was 0.63 eV off, against 1.03 eV for predicting no change, but among the metal oxides alone it was hardly better than predicting no change. Barriers for electrons failed the same check (1.6 eV off, no better than no change), and oxynitrides, the interface's own dipole and the other properties are unchecked.", "properties": {"barrier for holes": {"bar": "missed, with an error in a change of 0.63 eV, where 0.5 was allowed and predicting no change gives 1.03", "least_change_taken_as_resolved": "0.65 eV"}}, "failed": {"barrier for electrons": "an error in a change of 1.63 eV, against a bar of 0.50 and 1.60 for predicting no change"}}, "known_limit": "Against 12 measured cases on GaN and SiC, ten of this method's conduction edges were within about 0.8 eV, as often high as low. MgO's was about 3 eV too low, and that of an oxide of Al and Ti 1.5 eV too high. So a change in the barrier for electrons between insulators was no better than predicting none.", "caveats": ["By our own rule, a cell is partly crystallised if its cations' strongest Bragg peak is over half a perfect crystal's. Glassy ones have 0.15 to 0.4 of it, and some lie between.", "The hybrid's gaps of these glasses can miss those of real films by about 2 eV either way. Silica's is 9.9 eV against a measured 8.9 (Afanas'ev and Stesmans, 2000), and MgO's barriers on GaN are 2.3 eV for holes and 0.1 for electrons, against a measured 1.2 and 2.8 (Supardan and colleagues, 2019)."], "why_null": "On GaN, this method put the conduction edge about 3 eV too low for MgO, and 1.5 eV too high for an oxide of Al and Ti, so it gives no barrier for electrons for insulators like those.", "against_photoemission": "This very pair wasn't compared. In the check's TiO₂ on GaN, the insulator's conduction edge over the channel's valence edge is 0.53 eV above one group's measured value, and the barrier for holes is 0.34 eV above one group's measured value. Nitrogen moves the valence edge, and this design may miss by another amount.", "quench_ps": 13.8, "partly_crystallised": false, "strongest_bragg_peak_of_the_cations": 0.266, "barriers_ev": {"electrons": null, "holes": 0.58}, "r2scan_gap_at_one_k_point_ev": 1.931, "largest_force_left_ev_angstrom": 0.232, "structure_from_learned_potential": {"lattice_angstrom": [[9.567, 5.524, 0.0], [-9.567, 5.524, 0.0], [0.0, 0.0, 45.747]], "sites_fractional": [["Ga", 0.9969, 0.5, 0.6147], ["Ga", 0.1585, 0.8343, 0.6134], ["Ga", 0.9945, 0.9987, 0.6134], ["Ga", 0.1606, 0.3307, 0.6145], ["Ga", 0.3295, 0.6662, 0.6115], ["Ga", 0.3281, 0.1697, 0.6126], ["Ga", 0.4961, 0.5005, 0.6124], ["Ga", 0.6593, 0.8344, 0.6128], ["Ga", 0.4889, 0.9958, 0.6136], ["Ga", 0.6619, 0.3342, 0.614], ["Ga", 0.826, 0.6633, 0.6122], ["Ga", 0.83, 0.1649, 0.6153], ["N", 0.1601, 0.6672, 0.5998], ["N", 0.3253, 0.0002, 0.599], ["N", 0.1585, 0.1641, 0.5991], ["N", 0.3271, 0.4937, 0.5989], ["N", 0.4951, 0.835, 0.5977], ["N", 0.4997, 0.3366, 0.5984], ["N", 0.6621, 0.6683, 0.599], ["N", 0.8288, 0.9995, 0.5997], ["N", 0.662, 0.1654, 0.6007], ["N", 0.8304, 0.4986, 0.5995], ["N", 0.9917, 0.8317, 0.5994], ["N", 0.9955, 0.3328, 0.6002], ["Ga", 0.1654, 0.6666, 0.5569], ["Ga", 0.3326, 0.0001, 0.5566], ["Ga", 0.1658, 0.1666, 0.5567], ["Ga", 0.3324, 0.4985, 0.5565], ["Ga", 0.4997, 0.834, 0.556], ["Ga", 0.5005, 0.3339, 0.5563], ["Ga", 0.666, 0.667, 0.5564], ["Ga", 0.8328, 0.0002, 0.5569], ["Ga", 0.6664, 0.1665, 0.5575], ["Ga", 0.8332, 0.4994, 0.5568], ["Ga", 0.9993, 0.8335, 0.5566], ["Ga", 0.9996, 0.3333, 0.5573], ["N", 0.0, 0.5, 0.5426], ["N", 0.1667, 0.8333, 0.5426], ["N", 0.0, 0.0, 0.5426], ["N", 0.1667, 0.3333, 0.5426], ["N", 0.3333, 0.6667, 0.5426], ["N", 0.3333, 0.1667, 0.5426], ["N", 0.5, 0.5, 0.5426], ["N", 0.6667, 0.8333, 0.5426], ["N", 0.5, 0.0, 0.5426], ["N", 0.6667, 0.3333, 0.5426], ["N", 0.8333, 0.6667, 0.5426], ["N", 0.8333, 0.1667, 0.5426], ["Ga", 0.0, 0.5, 0.4998], ["Ga", 0.1667, 0.8333, 0.4998], ["Ga", 0.0, 0.0, 0.4998], ["Ga", 0.1667, 0.3333, 0.4998], ["Ga", 0.3333, 0.6667, 0.4998], ["Ga", 0.3333, 0.1667, 0.4998], ["Ga", 0.5, 0.5, 0.4998], ["Ga", 0.6667, 0.8333, 0.4998], ["Ga", 0.5, 0.0, 0.4998], ["Ga", 0.6667, 0.3333, 0.4998], ["Ga", 0.8333, 0.6667, 0.4998], ["Ga", 0.8333, 0.1667, 0.4998], ["N", 0.1667, 0.6667, 0.4858], ["N", 0.3333, 1.0, 0.4858], ["N", 0.1667, 0.1667, 0.4858], ["N", 0.3333, 0.5, 0.4858], ["N", 0.5, 0.8333, 0.4858], ["N", 0.5, 0.3333, 0.4858], ["N", 0.6667, 0.6667, 0.4858], ["N", 0.8333, 1.0, 0.4858], ["N", 0.6667, 0.1667, 0.4858], ["N", 0.8333, 0.5, 0.4858], ["N", 0.0, 0.8333, 0.4858], ["N", 1.0, 0.3333, 0.4858], ["Ga", 0.1667, 0.6667, 0.443], ["Ga", 0.3333, 1.0, 0.443], ["Ga", 0.1667, 0.1667, 0.443], ["Ga", 0.3333, 0.5, 0.443], ["Ga", 0.5, 0.8333, 0.443], ["Ga", 0.5, 0.3333, 0.443], ["Ga", 0.6667, 0.6667, 0.443], ["Ga", 0.8333, 1.0, 0.443], ["Ga", 0.6667, 0.1667, 0.443], ["Ga", 0.8333, 0.5, 0.443], ["Ga", 0.0, 0.8333, 0.443], ["Ga", 1.0, 0.3333, 0.443], ["N", 0.0, 0.5, 0.429], ["N", 0.1667, 0.8333, 0.429], ["N", 0.0, 0.0, 0.429], ["N", 0.1667, 0.3333, 0.429], ["N", 0.3333, 0.6667, 0.429], ["N", 0.3333, 0.1667, 0.429], ["N", 0.5, 0.5, 0.429], ["N", 0.6667, 0.8333, 0.429], ["N", 0.5, 0.0, 0.429], ["N", 0.6667, 0.3333, 0.429], ["N", 0.8333, 0.6667, 0.429], ["N", 0.8333, 0.1667, 0.429], ["Ga", 0.0, 0.5, 0.3862], ["Ga", 0.1667, 0.8333, 0.3862], ["Ga", 0.0, 0.0, 0.3862], ["Ga", 0.1667, 0.3333, 0.3862], ["Ga", 0.3333, 0.6667, 0.3862], ["Ga", 0.3333, 0.1667, 0.3862], ["Ga", 0.5, 0.5, 0.3862], ["Ga", 0.6667, 0.8333, 0.3862], ["Ga", 0.5, 0.0, 0.3862], ["Ga", 0.6667, 0.3333, 0.3862], ["Ga", 0.8333, 0.6667, 0.3862], ["Ga", 0.8333, 0.1667, 0.3862], ["N", 0.1667, 0.6667, 0.3722], ["N", 0.3333, 1.0, 0.3722], ["N", 0.1667, 0.1667, 0.3722], ["N", 0.3333, 0.5, 0.3722], ["N", 0.5, 0.8333, 0.3722], ["N", 0.5, 0.3333, 0.3722], ["N", 0.6667, 0.6667, 0.3722], ["N", 0.8333, 1.0, 0.3722], ["N", 0.6667, 0.1667, 0.3722], ["N", 0.8333, 0.5, 0.3722], ["N", 0.0, 0.8333, 0.3722], ["N", 1.0, 0.3333, 0.3722], ["H", 0.3333, 1.0, 0.3499], ["H", 0.1667, 0.1667, 0.3499], ["H", 0.3333, 0.5, 0.3499], ["H", 0.5, 0.8333, 0.3499], ["H", 0.6667, 0.6667, 0.3499], ["H", 0.6667, 0.1667, 0.3499], ["H", 0.8333, 0.5, 0.3499], ["H", 0.0, 0.8333, 0.3499], ["H", 1.0, 0.3333, 0.3499], ["Ga", 0.004, 0.5046, 0.0013], ["Ga", 0.1678, 0.8313, 0.9986], ["Ga", 0.9972, 0.0007, 0.9988], ["Ga", 0.1655, 0.3337, 0.0029], ["Ga", 0.3361, 0.6687, 0.0013], ["Ga", 0.3305, 0.1644, 0.0009], ["Ga", 0.5005, 0.4992, 0.0004], ["Ga", 0.6659, 0.8395, 0.9981], ["Ga", 0.4966, 0.0015, 0.0017], ["Ga", 0.6666, 0.3312, 0.9991], ["Ga", 0.8317, 0.6678, 0.9988], ["Ga", 0.8343, 0.1675, 0.0015], ["N", 0.1696, 0.6692, 0.0148], ["N", 0.3287, 0.9979, 0.0149], ["N", 0.1627, 0.1647, 0.0147], ["N", 0.3347, 0.5016, 0.0146], ["N", 0.5004, 0.8357, 0.0145], ["N", 0.501, 0.3309, 0.0146], ["N", 0.6658, 0.6715, 0.013], ["N", 0.8319, 0.9998, 0.0145], ["N", 0.6666, 0.1675, 0.0139], ["N", 0.8334, 0.5003, 0.0132], ["N", 0.0006, 0.8333, 0.012], ["N", 0.9998, 0.336, 0.0152], ["Ga", 0.1674, 0.6676, 0.0571], ["Ga", 0.3323, 0.9993, 0.057], ["Ga", 0.1658, 0.1656, 0.057], ["Ga", 0.3341, 0.5006, 0.0572], ["Ga", 0.5009, 0.8337, 0.0568], ["Ga", 0.5003, 0.3327, 0.0568], ["Ga", 0.6668, 0.668, 0.056], ["Ga", 0.833, 0.9994, 0.0567], ["Ga", 0.6667, 0.1672, 0.0568], ["Ga", 0.8329, 0.4999, 0.0563], ["Ga", 0.0005, 0.8335, 0.0557], ["Ga", 0.9999, 0.3338, 0.0574], ["N", 0.0, 0.5, 0.0708], ["N", 0.1667, 0.8333, 0.0708], ["N", 0.0, 0.0, 0.0708], ["N", 0.1667, 0.3333, 0.0708], ["N", 0.3333, 0.6667, 0.0708], ["N", 0.3333, 0.1667, 0.0708], ["N", 0.5, 0.5, 0.0708], ["N", 0.6667, 0.8333, 0.0708], ["N", 0.5, 0.0, 0.0708], ["N", 0.6667, 0.3333, 0.0708], ["N", 0.8333, 0.6667, 0.0708], ["N", 0.8333, 0.1667, 0.0708], ["Ga", 0.0, 0.5, 0.1135], ["Ga", 0.1667, 0.8333, 0.1135], ["Ga", 0.0, 0.0, 0.1135], ["Ga", 0.1667, 0.3333, 0.1135], ["Ga", 0.3333, 0.6667, 0.1135], ["Ga", 0.3333, 0.1667, 0.1135], ["Ga", 0.5, 0.5, 0.1135], ["Ga", 0.6667, 0.8333, 0.1135], ["Ga", 0.5, 0.0, 0.1135], ["Ga", 0.6667, 0.3333, 0.1135], ["Ga", 0.8333, 0.6667, 0.1135], ["Ga", 0.8333, 0.1667, 0.1135], ["N", 0.1667, 0.6667, 0.1275], ["N", 0.3333, 1.0, 0.1275], ["N", 0.1667, 0.1667, 0.1275], ["N", 0.3333, 0.5, 0.1275], ["N", 0.5, 0.8333, 0.1275], ["N", 0.5, 0.3333, 0.1275], ["N", 0.6667, 0.6667, 0.1275], ["N", 0.8333, 1.0, 0.1275], ["N", 0.6667, 0.1667, 0.1275], ["N", 0.8333, 0.5, 0.1275], ["N", 0.0, 0.8333, 0.1275], ["N", 1.0, 0.3333, 0.1275], ["Ga", 0.1667, 0.6667, 0.1703], ["Ga", 0.3333, 1.0, 0.1703], ["Ga", 0.1667, 0.1667, 0.1703], ["Ga", 0.3333, 0.5, 0.1703], ["Ga", 0.5, 0.8333, 0.1703], ["Ga", 0.5, 0.3333, 0.1703], ["Ga", 0.6667, 0.6667, 0.1703], ["Ga", 0.8333, 1.0, 0.1703], ["Ga", 0.6667, 0.1667, 0.1703], ["Ga", 0.8333, 0.5, 0.1703], ["Ga", 0.0, 0.8333, 0.1703], ["Ga", 1.0, 0.3333, 0.1703], ["N", 0.0, 0.5, 0.1843], ["N", 0.1667, 0.8333, 0.1843], ["N", 0.0, 0.0, 0.1843], ["N", 0.1667, 0.3333, 0.1843], ["N", 0.3333, 0.6667, 0.1843], ["N", 0.3333, 0.1667, 0.1843], ["N", 0.5, 0.5, 0.1843], ["N", 0.6667, 0.8333, 0.1843], ["N", 0.5, 0.0, 0.1843], ["N", 0.6667, 0.3333, 0.1843], ["N", 0.8333, 0.6667, 0.1843], ["N", 0.8333, 0.1667, 0.1843], ["Ga", 0.0, 0.5, 0.2271], ["Ga", 0.1667, 0.8333, 0.2271], ["Ga", 0.0, 0.0, 0.2271], ["Ga", 0.1667, 0.3333, 0.2271], ["Ga", 0.3333, 0.6667, 0.2271], ["Ga", 0.3333, 0.1667, 0.2271], ["Ga", 0.5, 0.5, 0.2271], ["Ga", 0.6667, 0.8333, 0.2271], ["Ga", 0.5, 0.0, 0.2271], ["Ga", 0.6667, 0.3333, 0.2271], ["Ga", 0.8333, 0.6667, 0.2271], ["Ga", 0.8333, 0.1667, 0.2271], ["N", 0.1667, 0.6667, 0.2411], ["N", 0.3333, 1.0, 0.2411], ["N", 0.1667, 0.1667, 0.2411], ["N", 0.3333, 0.5, 0.2411], ["N", 0.5, 0.8333, 0.2411], ["N", 0.5, 0.3333, 0.2411], ["N", 0.6667, 0.6667, 0.2411], ["N", 0.8333, 1.0, 0.2411], ["N", 0.6667, 0.1667, 0.2411], ["N", 0.8333, 0.5, 0.2411], ["N", 0.0, 0.8333, 0.2411], ["N", 1.0, 0.3333, 0.2411], ["H", 0.3333, 1.0, 0.2634], ["H", 0.1667, 0.1667, 0.2634], ["H", 0.3333, 0.5, 0.2634], ["H", 0.5, 0.8333, 0.2634], ["H", 0.6667, 0.6667, 0.2634], ["H", 0.6667, 0.1667, 0.2634], ["H", 0.8333, 0.5, 0.2634], ["H", 0.0, 0.8333, 0.2634], ["H", 1.0, 0.3333, 0.2634], ["O", 0.8145, 0.6546, 0.6534], ["O", 0.0671, 0.4362, 0.8041], ["O", 0.5654, 0.9089, 0.861], ["O", 0.5563, 0.9082, 0.7999], ["O", 0.3608, 0.6969, 0.9602], ["O", 0.1903, 0.8173, 0.9578], ["Ti", 0.9927, 0.1403, 0.6762], ["O", 0.3948, 0.9774, 0.7795], ["O", 0.3946, 0.6626, 0.8822], ["O", 0.9791, 0.1935, 0.9148], ["Ti", 0.3203, 0.3197, 0.9451], ["O", 0.8598, 0.1889, 0.9616], ["Ti", 0.5768, 0.3316, 0.8722], ["O", 0.6634, 0.2351, 0.8777], ["O", 0.175, 0.0114, 0.7993], ["Ti", 0.7527, 0.4325, 0.8059], ["Ti", 0.608, 0.9798, 0.6757], ["O", 0.9826, 0.9909, 0.6557], ["Ti", 0.295, 0.4797, 0.8857], ["Ti", 0.5052, 0.4814, 0.8161], ["Ti", 0.0192, 0.3539, 0.9415], ["O", 0.5065, 0.8216, 0.6987], ["O", 0.1483, 0.3351, 0.8636], ["O", 0.8655, 0.745, 0.7541], ["O", 0.6542, 0.0461, 0.9179], ["N", 0.352, 0.2162, 0.6519], ["O", 0.31, 0.1527, 0.7489], ["O", 0.3179, 0.7092, 0.8244], ["O", 0.6345, 0.4396, 0.8372], ["Ti", 0.8577, 0.1271, 0.7521], ["O", 0.8141, 0.0928, 0.7954], ["O", 0.799, 0.6373, 0.9594], ["O", 0.3221, 0.0306, 0.6977], ["O", 0.1547, 0.6827, 0.8633], ["O", 0.1354, 0.8416, 0.6541], ["O", 0.4709, 0.3348, 0.6973], ["Ti", 0.323, 0.0173, 0.9381], ["O", 0.7036, 0.5169, 0.713], ["Ti", 0.2348, 0.2565, 0.8396], ["Ti", 0.4682, 0.1908, 0.6753], ["N", 0.3026, 0.1481, 0.9599], ["O", 0.0487, 0.9323, 0.7117], ["O", 0.4793, 0.0055, 0.9615], ["Ti", 0.6591, 0.5022, 0.6747], ["O", 0.6311, 0.8338, 0.6528], ["Ti", 0.8702, 0.8873, 0.7319], ["O", 0.6523, 0.4957, 0.7815], ["N", 0.4914, 0.4629, 0.9599], ["O", 0.7736, 0.2763, 0.8112], ["Ti", 0.0433, 0.4925, 0.7652], ["Ti", 0.3406, 0.6655, 0.7182], ["O", 0.388, 0.2296, 0.8631], ["Ti", 0.3527, 0.1286, 0.7839], ["Ti", 0.351, 0.7952, 0.7868], ["Ti", 0.799, 0.2946, 0.6759], ["O", 0.9112, 0.5761, 0.8199], ["O", 0.6731, 0.3358, 0.957], ["Ti", 0.6573, 0.491, 0.9425], ["O", 0.3572, 0.3018, 0.805], ["Al", 0.2149, 0.0813, 0.7172], ["O", 0.5491, 0.2242, 0.7937], ["N", 0.8358, 0.1553, 0.6578], ["Ti", 0.6808, 0.8422, 0.7934], ["Ti", 0.3216, 0.3538, 0.6808], ["O", 0.5614, 0.6574, 0.8031], ["Ti", 0.771, 0.5616, 0.7497], ["Ti", 0.6636, 0.2212, 0.9208], ["Ti", 0.3553, 0.7871, 0.8612], ["Ti", 0.9305, 0.2559, 0.8207], ["Ti", 0.0867, 0.5956, 0.8284], ["N", 0.6662, 0.351, 0.6569], ["O", 0.9722, 0.4208, 0.8515], ["O", 0.988, 0.0427, 0.7607], ["O", 0.1403, 0.5504, 0.7308], ["O", 0.646, 0.4505, 0.9031], ["O", 0.8675, 0.1613, 0.858], ["O", 0.8877, 0.0747, 0.712], ["O", 0.199, 0.9784, 0.9083], ["O", 0.8449, 0.8791, 0.8115], ["O", 0.1771, 0.2077, 0.7016], ["Al", 0.2895, 0.8861, 0.6748], ["O", 0.3447, 0.3737, 0.9078], ["O", 0.3373, 0.6512, 0.6498], ["O", 0.3416, 0.9503, 0.8563], ["O", 0.0732, 0.1999, 0.8141], ["O", 0.9543, 0.99, 0.9595], ["O", 0.9706, 0.6685, 0.6992], ["O", 0.7219, 0.8829, 0.7544], ["O", 0.6432, 0.1493, 0.6939], ["O", 0.5194, 0.5327, 0.6545], ["O", 0.3955, 0.4601, 0.8475], ["O", 0.8003, 0.7915, 0.6976], ["Ti", 0.9847, 0.3325, 0.8834], ["O", 0.1373, 0.073, 0.8527], ["Ti", 0.8504, 0.0292, 0.9365], ["O", 0.6881, 0.1286, 0.7527], ["Ti", 0.2205, 0.6799, 0.9365], ["N", 0.4623, 0.9838, 0.655], ["O", 0.8652, 0.3402, 0.9141], ["O", 0.147, 0.6736, 0.7855], ["O", 0.9833, 0.3013, 0.7572], ["O", 0.4756, 0.1576, 0.915], ["Ti", 0.9557, 0.8086, 0.6791], ["Al", 0.5152, 0.8902, 0.9409], ["Al", 0.4818, 0.6759, 0.6693], ["O", 0.0526, 0.5187, 0.9616], ["O", 0.3896, 0.7153, 0.7571], ["O", 0.6588, 0.8848, 0.9586], ["O", 0.9047, 0.3884, 0.7062], ["N", 0.3691, 0.5346, 0.6992], ["N", 0.1444, 0.481, 0.9107], ["Ti", 0.6217, 0.1026, 0.7885], ["O", 0.1709, 0.3374, 0.9618], ["O", 0.9807, 0.4829, 0.6555], ["Ti", 0.7175, 0.0147, 0.8796], ["O", 0.8669, 0.4783, 0.7654], ["Ti", 0.016, 0.0201, 0.7992], ["Ti", 0.0481, 0.5656, 0.6925], ["Ti", 0.2645, 0.0416, 0.8721], ["O", 0.7856, 0.9257, 0.9014], ["O", 0.1435, 0.3022, 0.6554], ["O", 0.3611, 0.8319, 0.9165], ["O", 0.2369, 0.7296, 0.6941]]}, "structure_after_r2scan": {"lattice_angstrom": [[9.567, 5.524, 0.0], [-9.567, 5.524, 0.0], [0.0, 0.0, 45.747]], "sites_fractional": [["Ga", 0.0015, 0.5019, 0.6142], ["Ga", 0.1642, 0.8364, 0.6131], ["Ga", 0.9986, 0.0002, 0.6129], ["Ga", 0.1652, 0.3324, 0.6145], ["Ga", 0.3344, 0.6677, 0.6115], ["Ga", 0.3335, 0.172, 0.6127], ["Ga", 0.5011, 0.5026, 0.6125], ["Ga", 0.6643, 0.8365, 0.6124], ["Ga", 0.4944, 0.9975, 0.6135], ["Ga", 0.6673, 0.3364, 0.6138], ["Ga", 0.8305, 0.6651, 0.6119], ["Ga", 0.8348, 0.1667, 0.6149], ["N", 0.1652, 0.6692, 0.5997], ["N", 0.3305, 0.0024, 0.5991], ["N", 0.1634, 0.1661, 0.5992], ["N", 0.3314, 0.4952, 0.599], ["N", 0.4995, 0.8366, 0.5976], ["N", 0.5045, 0.3389, 0.5984], ["N", 0.6664, 0.6701, 0.5989], ["N", 0.8334, 0.0015, 0.5994], ["N", 0.6666, 0.1674, 0.6006], ["N", 0.8351, 0.5006, 0.5992], ["N", 0.9968, 0.8335, 0.5993], ["N", 0.0002, 0.3345, 0.6001], ["Ga", 0.1661, 0.6669, 0.5569], ["Ga", 0.3333, 0.0004, 0.5566], ["Ga", 0.1664, 0.167, 0.5567], ["Ga", 0.3328, 0.4985, 0.5566], ["Ga", 0.5001, 0.8342, 0.556], ["Ga", 0.5011, 0.3343, 0.5563], ["Ga", 0.6664, 0.6672, 0.5563], ["Ga", 0.8333, 0.0005, 0.5567], ["Ga", 0.6668, 0.1667, 0.5574], ["Ga", 0.8335, 0.4995, 0.5567], ["Ga", 0.9998, 0.8337, 0.5565], ["Ga", 0.0002, 0.3334, 0.5572], ["N", 0.0, 0.5, 0.5426], ["N", 0.1667, 0.8333, 0.5426], ["N", 0.0, 0.0, 0.5426], ["N", 0.1667, 0.3333, 0.5426], ["N", 0.3333, 0.6667, 0.5426], ["N", 0.3333, 0.1667, 0.5426], ["N", 0.5, 0.5, 0.5426], ["N", 0.6667, 0.8333, 0.5426], ["N", 0.5, 0.0, 0.5426], ["N", 0.6667, 0.3333, 0.5426], ["N", 0.8333, 0.6667, 0.5426], ["N", 0.8333, 0.1667, 0.5426], ["Ga", 0.0, 0.5, 0.4998], ["Ga", 0.1667, 0.8333, 0.4998], ["Ga", 0.0, 0.0, 0.4998], ["Ga", 0.1667, 0.3333, 0.4998], ["Ga", 0.3333, 0.6667, 0.4998], ["Ga", 0.3333, 0.1667, 0.4998], ["Ga", 0.5, 0.5, 0.4998], ["Ga", 0.6667, 0.8333, 0.4998], ["Ga", 0.5, 0.0, 0.4998], ["Ga", 0.6667, 0.3333, 0.4998], ["Ga", 0.8333, 0.6667, 0.4998], ["Ga", 0.8333, 0.1667, 0.4998], ["N", 0.1667, 0.6667, 0.4858], ["N", 0.3333, 1.0, 0.4858], ["N", 0.1667, 0.1667, 0.4858], ["N", 0.3333, 0.5, 0.4858], ["N", 0.5, 0.8333, 0.4858], ["N", 0.5, 0.3333, 0.4858], ["N", 0.6667, 0.6667, 0.4858], ["N", 0.8333, 1.0, 0.4858], ["N", 0.6667, 0.1667, 0.4858], ["N", 0.8333, 0.5, 0.4858], ["N", 0.0, 0.8333, 0.4858], ["N", 1.0, 0.3333, 0.4858], ["Ga", 0.1667, 0.6667, 0.443], ["Ga", 0.3333, 1.0, 0.443], ["Ga", 0.1667, 0.1667, 0.443], ["Ga", 0.3333, 0.5, 0.443], ["Ga", 0.5, 0.8333, 0.443], ["Ga", 0.5, 0.3333, 0.443], ["Ga", 0.6667, 0.6667, 0.443], ["Ga", 0.8333, 1.0, 0.443], ["Ga", 0.6667, 0.1667, 0.443], ["Ga", 0.8333, 0.5, 0.443], ["Ga", 0.0, 0.8333, 0.443], ["Ga", 1.0, 0.3333, 0.443], ["N", 0.0, 0.5, 0.429], ["N", 0.1667, 0.8333, 0.429], ["N", 0.0, 0.0, 0.429], ["N", 0.1667, 0.3333, 0.429], ["N", 0.3333, 0.6667, 0.429], ["N", 0.3333, 0.1667, 0.429], ["N", 0.5, 0.5, 0.429], ["N", 0.6667, 0.8333, 0.429], ["N", 0.5, 0.0, 0.429], ["N", 0.6667, 0.3333, 0.429], ["N", 0.8333, 0.6667, 0.429], ["N", 0.8333, 0.1667, 0.429], ["Ga", 0.0, 0.5, 0.3862], ["Ga", 0.1667, 0.8333, 0.3862], ["Ga", 0.0, 0.0, 0.3862], ["Ga", 0.1667, 0.3333, 0.3862], ["Ga", 0.3333, 0.6667, 0.3862], ["Ga", 0.3333, 0.1667, 0.3862], ["Ga", 0.5, 0.5, 0.3862], ["Ga", 0.6667, 0.8333, 0.3862], ["Ga", 0.5, 0.0, 0.3862], ["Ga", 0.6667, 0.3333, 0.3862], ["Ga", 0.8333, 0.6667, 0.3862], ["Ga", 0.8333, 0.1667, 0.3862], ["N", 0.1667, 0.6667, 0.3722], ["N", 0.3333, 1.0, 0.3722], ["N", 0.1667, 0.1667, 0.3722], ["N", 0.3333, 0.5, 0.3722], ["N", 0.5, 0.8333, 0.3722], ["N", 0.5, 0.3333, 0.3722], ["N", 0.6667, 0.6667, 0.3722], ["N", 0.8333, 1.0, 0.3722], ["N", 0.6667, 0.1667, 0.3722], ["N", 0.8333, 0.5, 0.3722], ["N", 0.0, 0.8333, 0.3722], ["N", 1.0, 0.3333, 0.3722], ["H", 0.3333, 1.0, 0.3499], ["H", 0.1667, 0.1667, 0.3499], ["H", 0.3333, 0.5, 0.3499], ["H", 0.5, 0.8333, 0.3499], ["H", 0.6667, 0.6667, 0.3499], ["H", 0.6667, 0.1667, 0.3499], ["H", 0.8333, 0.5, 0.3499], ["H", 0.0, 0.8333, 0.3499], ["H", 1.0, 0.3333, 0.3499], ["Ga", 0.0046, 0.502, 0.0003], ["Ga", 0.1701, 0.8283, 0.9991], ["Ga", 0.9996, 0.9986, 0.9991], ["Ga", 0.167, 0.3314, 0.0031], ["Ga", 0.3352, 0.6637, 0.003], ["Ga", 0.3326, 0.1636, 0.0006], ["Ga", 0.5008, 0.4978, 0.0002], ["Ga", 0.6665, 0.8401, 0.9977], ["Ga", 0.4984, 0.9998, 0.001], ["Ga", 0.6675, 0.3296, 0.9985], ["Ga", 0.8318, 0.6658, 0.9986], ["Ga", 0.8375, 0.1671, 0.0011], ["N", 0.1686, 0.6654, 0.0152], ["N", 0.3312, 0.9968, 0.0146], ["N", 0.1645, 0.1627, 0.0148], ["N", 0.3356, 0.4975, 0.0154], ["N", 0.501, 0.8343, 0.0143], ["N", 0.5028, 0.3301, 0.0145], ["N", 0.6666, 0.6715, 0.0126], ["N", 0.8337, 0.9988, 0.0143], ["N", 0.6688, 0.166, 0.0135], ["N", 0.8347, 0.4988, 0.0129], ["N", 0.0021, 0.8308, 0.012], ["N", 0.0018, 0.3352, 0.0151], ["Ga", 0.1665, 0.6668, 0.0573], ["Ga", 0.3327, 0.9994, 0.0569], ["Ga", 0.1661, 0.1653, 0.057], ["Ga", 0.3341, 0.4996, 0.0575], ["Ga", 0.5012, 0.8341, 0.0568], ["Ga", 0.5006, 0.3327, 0.0566], ["Ga", 0.6667, 0.6681, 0.0558], ["Ga", 0.8331, 0.9993, 0.0566], ["Ga", 0.667, 0.1673, 0.0565], ["Ga", 0.8332, 0.4997, 0.056], ["Ga", 0.0004, 0.833, 0.0557], ["Ga", 0.0, 0.3339, 0.0573], ["N", 0.0, 0.5, 0.0708], ["N", 0.1667, 0.8333, 0.0708], ["N", 0.0, 0.0, 0.0708], ["N", 0.1667, 0.3333, 0.0708], ["N", 0.3333, 0.6667, 0.0708], ["N", 0.3333, 0.1667, 0.0708], ["N", 0.5, 0.5, 0.0708], ["N", 0.6667, 0.8333, 0.0708], ["N", 0.5, 0.0, 0.0708], ["N", 0.6667, 0.3333, 0.0708], ["N", 0.8333, 0.6667, 0.0708], ["N", 0.8333, 0.1667, 0.0708], ["Ga", 0.0, 0.5, 0.1135], ["Ga", 0.1667, 0.8333, 0.1135], ["Ga", 0.0, 0.0, 0.1135], ["Ga", 0.1667, 0.3333, 0.1135], ["Ga", 0.3333, 0.6667, 0.1135], ["Ga", 0.3333, 0.1667, 0.1135], ["Ga", 0.5, 0.5, 0.1135], ["Ga", 0.6667, 0.8333, 0.1135], ["Ga", 0.5, 0.0, 0.1135], ["Ga", 0.6667, 0.3333, 0.1135], ["Ga", 0.8333, 0.6667, 0.1135], ["Ga", 0.8333, 0.1667, 0.1135], ["N", 0.1667, 0.6667, 0.1275], ["N", 0.3333, 1.0, 0.1275], ["N", 0.1667, 0.1667, 0.1275], ["N", 0.3333, 0.5, 0.1275], ["N", 0.5, 0.8333, 0.1275], ["N", 0.5, 0.3333, 0.1275], ["N", 0.6667, 0.6667, 0.1275], ["N", 0.8333, 1.0, 0.1275], ["N", 0.6667, 0.1667, 0.1275], ["N", 0.8333, 0.5, 0.1275], ["N", 0.0, 0.8333, 0.1275], ["N", 1.0, 0.3333, 0.1275], ["Ga", 0.1667, 0.6667, 0.1703], ["Ga", 0.3333, 1.0, 0.1703], ["Ga", 0.1667, 0.1667, 0.1703], ["Ga", 0.3333, 0.5, 0.1703], ["Ga", 0.5, 0.8333, 0.1703], ["Ga", 0.5, 0.3333, 0.1703], ["Ga", 0.6667, 0.6667, 0.1703], ["Ga", 0.8333, 1.0, 0.1703], ["Ga", 0.6667, 0.1667, 0.1703], ["Ga", 0.8333, 0.5, 0.1703], ["Ga", 0.0, 0.8333, 0.1703], ["Ga", 1.0, 0.3333, 0.1703], ["N", 0.0, 0.5, 0.1843], ["N", 0.1667, 0.8333, 0.1843], ["N", 0.0, 0.0, 0.1843], ["N", 0.1667, 0.3333, 0.1843], ["N", 0.3333, 0.6667, 0.1843], ["N", 0.3333, 0.1667, 0.1843], ["N", 0.5, 0.5, 0.1843], ["N", 0.6667, 0.8333, 0.1843], ["N", 0.5, 0.0, 0.1843], ["N", 0.6667, 0.3333, 0.1843], ["N", 0.8333, 0.6667, 0.1843], ["N", 0.8333, 0.1667, 0.1843], ["Ga", 0.0, 0.5, 0.2271], ["Ga", 0.1667, 0.8333, 0.2271], ["Ga", 0.0, 0.0, 0.2271], ["Ga", 0.1667, 0.3333, 0.2271], ["Ga", 0.3333, 0.6667, 0.2271], ["Ga", 0.3333, 0.1667, 0.2271], ["Ga", 0.5, 0.5, 0.2271], ["Ga", 0.6667, 0.8333, 0.2271], ["Ga", 0.5, 0.0, 0.2271], ["Ga", 0.6667, 0.3333, 0.2271], ["Ga", 0.8333, 0.6667, 0.2271], ["Ga", 0.8333, 0.1667, 0.2271], ["N", 0.1667, 0.6667, 0.2411], ["N", 0.3333, 1.0, 0.2411], ["N", 0.1667, 0.1667, 0.2411], ["N", 0.3333, 0.5, 0.2411], ["N", 0.5, 0.8333, 0.2411], ["N", 0.5, 0.3333, 0.2411], ["N", 0.6667, 0.6667, 0.2411], ["N", 0.8333, 1.0, 0.2411], ["N", 0.6667, 0.1667, 0.2411], ["N", 0.8333, 0.5, 0.2411], ["N", 0.0, 0.8333, 0.2411], ["N", 1.0, 0.3333, 0.2411], ["H", 0.3333, 1.0, 0.2634], ["H", 0.1667, 0.1667, 0.2634], ["H", 0.3333, 0.5, 0.2634], ["H", 0.5, 0.8333, 0.2634], ["H", 0.6667, 0.6667, 0.2634], ["H", 0.6667, 0.1667, 0.2634], ["H", 0.8333, 0.5, 0.2634], ["H", 0.0, 0.8333, 0.2634], ["H", 1.0, 0.3333, 0.2634], ["O", 0.8225, 0.6549, 0.6527], ["O", 0.0908, 0.4318, 0.8032], ["O", 0.5826, 0.9032, 0.8612], ["O", 0.5814, 0.9186, 0.7997], ["O", 0.3438, 0.6581, 0.9627], ["O", 0.2033, 0.8107, 0.9592], ["Ti", 0.0028, 0.1416, 0.676], ["O", 0.4063, 0.9828, 0.7837], ["O", 0.4231, 0.6495, 0.8819], ["O", 0.984, 0.1888, 0.9136], ["Ti", 0.322, 0.3151, 0.9448], ["O", 0.8737, 0.1876, 0.9614], ["Ti", 0.572, 0.3498, 0.8671], ["O", 0.6684, 0.2544, 0.873], ["O", 0.2046, 0.0606, 0.8075], ["Ti", 0.7799, 0.4299, 0.8047], ["Ti", 0.621, 0.9861, 0.6757], ["O", 0.99, 0.9942, 0.6549], ["Ti", 0.3245, 0.4682, 0.8857], ["Ti", 0.5346, 0.488, 0.8139], ["Ti", 0.0278, 0.3505, 0.9413], ["O", 0.52, 0.8272, 0.6984], ["O", 0.1802, 0.3409, 0.8621], ["O", 0.894, 0.7435, 0.752], ["O", 0.6722, 0.0678, 0.9146], ["N", 0.3617, 0.2185, 0.652], ["O", 0.3126, 0.1397, 0.7504], ["O", 0.341, 0.7063, 0.8245], ["O", 0.6672, 0.4513, 0.8346], ["Ti", 0.8812, 0.1273, 0.7514], ["O", 0.8591, 0.0852, 0.7942], ["O", 0.7995, 0.634, 0.9592], ["O", 0.3349, 0.0355, 0.6981], ["O", 0.1773, 0.654, 0.8649], ["O", 0.1477, 0.8466, 0.6539], ["O", 0.4838, 0.3414, 0.6969], ["Ti", 0.3257, 0.0108, 0.9391], ["O", 0.7219, 0.513, 0.7124], ["Ti", 0.2578, 0.2324, 0.8395], ["Ti", 0.4791, 0.195, 0.6752], ["N", 0.3081, 0.1493, 0.9596], ["O", 0.0619, 0.9318, 0.7098], ["O", 0.4847, 0.0063, 0.961], ["Ti", 0.6677, 0.5033, 0.6749], ["O", 0.6405, 0.8392, 0.6523], ["Ti", 0.886, 0.882, 0.7313], ["O", 0.6805, 0.5066, 0.7815], ["N", 0.491, 0.4615, 0.9597], ["O", 0.7886, 0.2633, 0.8089], ["Ti", 0.0656, 0.4926, 0.7651], ["Ti", 0.3572, 0.6732, 0.7188], ["O", 0.4217, 0.2005, 0.8515], ["Ti", 0.3725, 0.1431, 0.7854], ["Ti", 0.3699, 0.799, 0.7882], ["Ti", 0.8101, 0.298, 0.6761], ["O", 0.9367, 0.5673, 0.8196], ["O", 0.6725, 0.3344, 0.9568], ["Ti", 0.6572, 0.4851, 0.9431], ["O", 0.3888, 0.3245, 0.8008], ["Al", 0.224, 0.0812, 0.7175], ["O", 0.572, 0.2377, 0.7894], ["N", 0.8425, 0.1571, 0.6575], ["Ti", 0.7037, 0.8473, 0.7936], ["Ti", 0.3315, 0.358, 0.6812], ["O", 0.5783, 0.6635, 0.8034], ["Ti", 0.7924, 0.5603, 0.749], ["Ti", 0.6899, 0.2591, 0.9121], ["Ti", 0.3749, 0.7734, 0.8625], ["Ti", 0.9521, 0.2532, 0.8213], ["Ti", 0.1116, 0.5846, 0.8287], ["N", 0.6752, 0.3526, 0.6567], ["O", 0.9876, 0.4038, 0.8501], ["O", 0.0145, 0.0435, 0.7579], ["O", 0.159, 0.5552, 0.7306], ["O", 0.6504, 0.4257, 0.9047], ["O", 0.8839, 0.1526, 0.8574], ["O", 0.8993, 0.072, 0.7112], ["O", 0.1986, 0.9448, 0.9102], ["O", 0.8684, 0.8721, 0.8102], ["O", 0.1899, 0.2097, 0.7018], ["Al", 0.3016, 0.8915, 0.6751], ["O", 0.3635, 0.3473, 0.9066], ["O", 0.3479, 0.6574, 0.6497], ["O", 0.3455, 0.9253, 0.8596], ["O", 0.0932, 0.2014, 0.817], ["O", 0.9632, 0.9857, 0.9595], ["O", 0.9846, 0.6677, 0.6978], ["O", 0.7414, 0.8774, 0.7545], ["O", 0.6561, 0.1539, 0.6944], ["O", 0.5272, 0.5358, 0.6543], ["O", 0.4408, 0.4379, 0.8516], ["O", 0.8115, 0.7881, 0.6972], ["Ti", 0.0232, 0.3288, 0.883], ["O", 0.1774, 0.0944, 0.8645], ["Ti", 0.8591, 0.0269, 0.9373], ["O", 0.7085, 0.1226, 0.7531], ["Ti", 0.2349, 0.6766, 0.9383], ["N", 0.474, 0.9913, 0.6551], ["O", 0.8775, 0.3438, 0.912], ["O", 0.1692, 0.6724, 0.7859], ["O", 0.0041, 0.3025, 0.7553], ["O", 0.4527, 0.1249, 0.9095], ["Ti", 0.9676, 0.8056, 0.6781], ["Al", 0.5464, 0.9248, 0.9371], ["Al", 0.4927, 0.6813, 0.669], ["O", 0.0495, 0.5104, 0.9604], ["O", 0.4108, 0.7274, 0.7572], ["O", 0.6669, 0.8955, 0.9581], ["O", 0.9253, 0.3906, 0.7055], ["N", 0.3826, 0.5405, 0.6992], ["N", 0.1641, 0.4651, 0.9106], ["Ti", 0.6292, 0.1046, 0.7874], ["O", 0.1722, 0.3299, 0.9623], ["O", 0.9917, 0.486, 0.6548], ["Ti", 0.7349, 0.0132, 0.8796], ["O", 0.8866, 0.4751, 0.7648], ["Ti", 0.0225, 0.0299, 0.7976], ["Ti", 0.0661, 0.5672, 0.6915], ["Ti", 0.3082, 0.0412, 0.8788], ["O", 0.7907, 0.9198, 0.9032], ["O", 0.1532, 0.3054, 0.6555], ["O", 0.385, 0.8183, 0.9175], ["O", 0.2516, 0.7358, 0.6945]]}, "definitions": "The barrier for holes is the channel's valence edge less the insulator's, and that for electrons is the insulator's conduction edge less the channel's. By our own rule, the glass's valence edge passes over one filled level for every 20 anions, which in oxides usually puts it 0.2 to 0.7 eV under the highest, and with nitrogen can put it further. Its conduction edge passes over up to as many empty levels that are spread over fewer than ten atoms.", "run_times": ["r²SCAN and HSE06 on the channel's crystal (4 atoms): 11 s on 16 vCPUs (Intel Xeon).", "melt, quench and vibrations of the glass with PET-MAD, 6 runs (108 atoms): 2,006 to 2,192 s each on 4 vCPUs (AMD EPYC).", "r²SCAN relaxation of the glass in the DFT code, 6 runs (108 atoms): 226 to 893 s each on 16 vCPUs (AMD EPYC, Intel Xeon).", "levels of the glass in the DFT code, once with HSE06 and twice with dielectric-dependent PBE0, 6 runs (108 atoms): 317 to 508 s each on 16 vCPUs (AMD EPYC).", "melt and quench of the insulator on the channel with PET-MAD, 10 runs (291 atoms): 757 to 1,896 s each on 16 vCPUs (AMD EPYC, Intel Xeon).", "r²SCAN relaxation of the stack in the DFT code, 10 runs (381 atoms): 476 to 1,617 s each on 16 vCPUs (Intel Xeon)."]}